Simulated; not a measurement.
{"formula": "K3Y3TiS8", "space_group": "R-3m", "property": "electric field gradients and quadrupole couplings", "method": {"name": "r²SCAN+rVV10", "program": "dft", "known_error": "In our tests on 74 crystals, 83 quadrupole couplings of various elements lay typically 10% from the measured ones, and within 25% four times in five, though small ones can be far off."}, "notes": ["The gradients are for atoms at rest. Vzz is the tensor's principal value of largest size. A coupling is the size of eQVzz/h, for the isotope's tabulated quadrupole moment Q (Stone, IAEA, INDC(NDS)-0833, 2021). A site's number counts its element's sites in the structure's order.", "The remaining notes are on the crystal's structure and ground state.", "The gap in r²SCAN+rVV10 is typically 20 to 30% too narrow, by our tests."], "values": {"sites": {"K": {"Vzz_1e21_V_per_m2": -2.29, "asymmetry": 0.09, "isotope": "39K", "quadrupole_coupling_size_MHz": 3.34, "highest_NQR_line_MHz": 1.67}, "Y": {"Vzz_1e21_V_per_m2": 3.4, "asymmetry": 0.11}, "Ti": {"Vzz_1e21_V_per_m2": 0.122, "asymmetry": 0.0, "Vzz_axis": "along c", "isotope": "49Ti", "quadrupole_coupling_size_MHz": 0.729, "highest_NQR_line_MHz": 0.156}, "S1": {"Vzz_1e21_V_per_m2": 1.08, "asymmetry": 0.0, "isotope": "33S", "quadrupole_coupling_size_MHz": 1.82, "highest_NQR_line_MHz": 0.908}, "S2": {"Vzz_1e21_V_per_m2": 3.83, "asymmetry": 0.15, "isotope": "33S", "quadrupole_coupling_size_MHz": 6.42, "highest_NQR_line_MHz": 3.22}}}, "structure": {"cell": {"a": 7.799, "c": 22.168}, "sites": [["K", "9d", 0.5, 0, 0.5], ["Y", "9e", 0.5, 0, 0], ["Ti", "3a", 0, 0, 0], ["S", "6c", 0, 0, 0.265], ["S", "18h", 0.1528, 0.8472, 0.0635]], "relaxed_in": "r²SCAN+rVV10", "starting_structure": "a calculated one from the Alexandria database"}, "ground_state": {"method": "r²SCAN+rVV10", "program": "dft", "energy_above_hull_meV_per_atom": 39, "magnetic_order": "none"}, "run_times": {"this_property": ["r²SCAN+rVV10 single point with electric field gradients (15 atoms, 100 k-points): 34 s on 4 vCPUs (Intel Xeon)."]}}